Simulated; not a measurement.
{"film": "amorphous Ta₂O₅", "guest": "Mn", "charge": "+2", "method": "Plane-wave PAW DFT in our DFT code, at Γ, in fixed periodic cells with one added atom of the guest. Many starts were proposed by a learned potential, and r²SCAN found every structure here, with a cutoff of 330 eV, coarse grids and a held total spin. Energies are single points at those structures, with a free spin and the program's search for lower electronic states, in r²SCAN, r²SCAN+rVV10 and PBEsol at 570 eV, and in HSE06 and DD-PBE0 at 510 eV. (The cutoffs are smooth, and the program's warnings quote their upper ends, 10% higher.) Another method may prefer another site, spin or path than r²SCAN's. DD-PBE0 is PBE0 with 1/ε∞ of exact exchange, here 0.23. A full shell with a wide gap was tested for a magnetic state only in r²SCAN. There is no spin–orbit coupling, and no thermal or zero-point term. A cell's highest filled and lowest empty Kohn–Sham levels are given where they lie at the guest, shifted for its images, which can put them outside the gap.", "cells": "The film is modelled by 6 periodic cells, with no surface, which were chosen from 8 for a low energy and a wide gap. First the learned potential PET-MAD-S 1.6 quenched them from the melt at a median rate of about 70 K/ps, with springs to keep hot anions from pairing. r²SCAN, in an earlier build of our DFT code, then aged each by keeping whichever of over 100 local disturbances lowered it, and r²SCAN+rVV10 relaxed it to zero stress. This record uses 3 of them.", "check_against_measurements": "This film and charge haven't been checked. In the method's main check, which it missed, singly charged ions' barriers in SiO₂ and As₂Se₃ were about a quarter too low. Six looser comparisons were from 56% too low to 31% too high, and four disputed or doubtful measurements were missed by factors of 2 to 9.", "known_errors": "Cells' barriers scatter by a median 21% of their mean. A missed chain leaves a barrier too high, and a missed site too low. Searched twice as hard from another seed, 11 barriers under 2.8 eV moved by a mean of 7% (37% at worst). Higher ones are usually too high: 11 moved by a mean of 12% (39% at worst), mostly downwards. The RPA, at r²SCAN's structures, differed from 113 full shells' barriers by a mean of 4%, and VASP's r²SCAN from 14 barriers by 1%. In cells four times as large, 9 barriers at charge +1 moved by a mean of 1.4%, and 3 other saddles weren't found again. Real films have rarer and deeper traps, and other defects, than a few small cells do.", "film_alone": {"atoms_in_a_cell": {"O": 75, "Ta": 30}, "density_g_per_cm3": 7.82, "r²SCAN_permittivity_at_Γ_as_a_median_of_three_cells": {"static": 22.33, "optical": 4.35}, "gap_at_Γ_eV": {"r²SCAN": 3.74, "r²SCAN+rVV10": 3.73, "PBEsol": 3.27, "HSE06": 4.81, "DD-PBE0": 5.39}}, "definitions": "A cell's barrier is the highest top on the lowest chain of hops found that takes the guest from its lowest site to a site at least 10 Å away, and counts from the lowest site. The search, in r²SCAN, pulled the guest from the low sites in many directions, ran elastic bands between some of them, converged the saddles that mattered, and relaxed to both sides of each. The other methods were run only at the first site and r²SCAN's one or two highest tops, so they can miss their own highest. It's that atom's own barrier, with no field and no other defect. The charge is the whole cell's, and the barrier has no correction for its images. The film's strain energy is that of its atoms as they stand, with the guest taken away, over the untouched film. Its lasting change compares the last site with the first, each emptied and relaxed. Two of the film's atoms count as bonded up to 0.33 Å over their covalent radii's sum, unless both are Si, Ge, B or P and they share two or more N, O or C neighbours. A bond is listed as broken or made only if their distance also changes by over 0.5 Å, and a metal's contacts with metals, Si or Ge aren't listed.", "this_charge's_mean_energy_over_the_stablest_at_mid-gap_eV": {"r²SCAN": 0.0, "HSE06": 0.0}, "methods_spread_percent_of_r²SCAN's": 16, "methods_agree_on_the_cells'_order": false, "rates": {"about": "log₁₀ of the rate a second of such a move, from each method's mean barrier, with an assumed prefactor of 10¹³ a second, no field, and the film and the charge unchanged. An error of 0.2 eV is 1.5 powers of ten at 400 °C.", "100 °C": {"r²SCAN": -7.7, "r²SCAN+rVV10": -7.7, "PBEsol": -4.8, "HSE06": -8.2, "DD-PBE0": -8.1, "r²SCAN's_slowest_and_fastest_cells": [-8.9, -6.5]}, "400 °C": {"r²SCAN": 1.5, "r²SCAN+rVV10": 1.5, "PBEsol": 3.1, "HSE06": 1.2, "DD-PBE0": 1.3, "r²SCAN's_slowest_and_fastest_cells": [0.9, 2.2]}}, "by_cell": {"cell 1": {"search": "187 pulls and 12 bands met 43 sites and 17 converged saddles, in 4,421 force calls, of which the last 3,871 gained little or nothing.", "r²SCAN": {"lowest_site": {"film's_bonds_changed": "none", "neighbours_Å": "O 1.99, O 2.03, O 2.04, O 2.08", "guest's_Bader_charge_e": 1.54, "cell's_moment_μB": 5.0, "guest's_Hirshfeld_moment_μB": 4.47, "highest_filled_level": {"over_the_film's_valence_edge_eV": 0.85, "share_on_the_guest": 0.62}, "film's_strain_energy_eV": 1.59}, "highest_top": {"distance_from_the_lowest_site_Å": 7.0, "film's_bonds_changed_since_then": "none", "neighbours_Å": "O 2.01, O 2.08, O 2.11, O 2.14, O 2.48, O 2.65", "guest's_Bader_charge_e": 1.51, "cell's_moment_μB": 5.0, "guest's_Hirshfeld_moment_μB": 4.46, "highest_filled_level": {"over_the_film's_valence_edge_eV": 1.04, "share_on_the_guest": 0.57}, "film's_strain_energy_eV": 2.09}, "hops": [{"top_eV": 1.29, "next_site_eV": 0.54, "neighbours_there_Å": "O 2.00, O 2.02, O 2.02, O 2.08", "guest_moves_Å": 4.0, "film's_largest_move_Å": 0.3}, {"top_eV": 1.12, "neighbours_at_the_top_Å": "O 1.98, O 2.02, O 2.12, O 2.15, O 2.53", "next_site_eV": 0.83, "neighbours_there_Å": "O 2.02, O 2.04, O 2.10, O 2.12, O 2.17", "guest_moves_Å": 2.1, "film's_largest_move_Å": 0.2}, {"top_eV": 1.45, "neighbours_at_the_top_Å": "O 2.01, O 2.08, O 2.11, O 2.14, O 2.48, O 2.65", "next_site_eV": 0.22, "neighbours_there_Å": "O 2.13, O 2.15, O 2.16, O 2.22, O 2.38", "guest_moves_Å": 4.7, "film's_largest_move_Å": 0.3, "lesser_sites_passed": 2}, {"top_eV": 0.87, "neighbours_at_the_top_Å": "O 1.98, O 2.02, O 2.24, O 2.46", "next_site_eV": 0.81, "neighbours_there_Å": "O 2.00, O 2.09, O 2.13, O 2.20", "guest_moves_Å": 1.9, "film's_largest_move_Å": 0.4}], "film's_bonds_changed_at_the_end": "none", "lasting_change_in_the_film_eV": 0.0}}, "cell 3": {"search": "111 pulls and 13 bands met 38 sites and 7 converged saddles, in 3,629 force calls, until nothing was left to try.", "r²SCAN": {"lowest_site": {"film's_bonds_changed": "none", "neighbours_Å": "O 1.99, O 2.00, O 2.11, O 2.18, O 2.38, O 2.52", "guest's_Bader_charge_e": 1.56, "cell's_moment_μB": 5.0, "guest's_Hirshfeld_moment_μB": 4.46, "highest_filled_level": {"over_the_film's_valence_edge_eV": 1.39, "share_on_the_guest": 0.64}, "film's_strain_energy_eV": 1.6}, "highest_top": {"distance_from_the_lowest_site_Å": 9.3, "film's_bonds_changed_since_then": "none", "neighbours_Å": "O 1.93, O 2.00, O 2.01, O 2.62", "guest's_Bader_charge_e": 1.48, "cell's_moment_μB": 5.0, "guest's_Hirshfeld_moment_μB": 4.45, "highest_filled_level": {"over_the_film's_valence_edge_eV": 0.68, "share_on_the_guest": 0.54}, "film's_strain_energy_eV": 2.04}, "hops": [{"top_eV": 0.97, "next_site_eV": 0.51, "neighbours_there_Å": "O 2.03, O 2.04, O 2.11, O 2.16, O 2.35", "guest_moves_Å": 2.7, "film's_largest_move_Å": 0.5}, {"top_eV": 1.62, "neighbours_at_the_top_Å": "O 1.94, O 1.97, O 2.01, O 2.27", "next_site_eV": 0.71, "neighbours_there_Å": "O 2.00, O 2.04, O 2.13, O 2.19, O 2.26", "guest_moves_Å": 6.0, "film's_largest_move_Å": 0.4, "lesser_sites_passed": 4}, {"top_eV": 1.62, "neighbours_at_the_top_Å": "O 1.93, O 2.00, O 2.01, O 2.62", "next_site_eV": 0.86, "neighbours_there_Å": "O 2.05, O 2.08, O 2.08, O 2.29, O 2.44", "guest_moves_Å": 3.9, "film's_largest_move_Å": 0.7, "lesser_sites_passed": 1}], "film's_bonds_changed_at_the_end": {"broken": {"Ta–O": 1}}, "lasting_change_in_the_film_eV": 0.0}}}, "run_times": ["further relaxations at one charge, in r²SCAN at the searches' cutoff, in our DFT code, 3 runs (106 atoms): 108 to 142 s each on one H100.", "a stretch of the search for hops, in r²SCAN at the searches' cutoff, in our DFT code, 5 runs (106 atoms): 699 to 1,361 s each on one H100.", "bands that could complete a lower chain, in r²SCAN at the searches' cutoff, in our DFT code, 3 runs (106 atoms): 33 to 62 s each on one H100.", "single points in r²SCAN, with the search for lower states, in our DFT code, 9 runs (105 to 106 atoms): 123 to 1,345 s each on 8 vCPUs (AMD EPYC 9755).", "single points in r²SCAN, then r²SCAN+rVV10, then PBEsol, with the search for lower states, in our DFT code, 8 runs (106 atoms): 314 to 516 s each on 8 vCPUs (AMD EPYC 9755).", "single points in HSE06, then DD-PBE0, with the search for lower states, in our DFT code, 8 runs (106 atoms): 30 to 47 s each on one H100.", "relaxations of the film with the guest taken out, in r²SCAN at the searches' cutoff, in our DFT code, 4 runs (105 atoms): 167 to 316 s each on 4 vCPUs (AMD EPYC 9755)."]}